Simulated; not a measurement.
{"formula": "Li4CoF6", "space_group": "Cmcm", "property": "relaxed structure and formation energy", "method": {"name": "r²SCAN+U (U = 2.3 eV on Co)", "program": "dft", "known_error": "On oxides and halides with a U in our tests, it missed measured formation enthalpies by 0.03 eV per atom and volumes by 1% on average. Its competing phases and elements may have used any of our builds. Put on one zero, their energies agreed within 0.13 meV per atom in nine of ten, but about one magnetic run in fifty ended in another state."}, "notes": ["A learned potential took the relaxation's first steps, and DFT finished it. No distortion of lower symmetry was looked for, except any that an order of spins or orbitals brings, so the crystal may be unstable against one.", "The hull is built from a list of measured and predicted phases of these elements, in the same method. Most of those were relaxed by a learned potential and then loosely by DFT, which in a few left the potential's cell as it was.", "The energies of the metals with a U, and of O₂, F₂ and Cl₂, each have a shift that is fitted to measured formation enthalpies.", "In our tests on fluorides of Cr and Co, the method favoured the metal's higher valence by about 0.2 eV per metal atom, which bears on the energy above the hull.", "A label such as Li1 counts that element's sites, in the structure's order.", "The formation energy is relative to bcc Li, Co's fitted energy and F₂'s fitted energy.", "Our list of phases has no other structure of this formula, so none was compared.", "In our tests on five chlorides and bromides, the gap in r²SCAN with a U was up to 1.5 eV too narrow. We have tested no fluoride, whose gap may be several eV too narrow.", "r²SCAN+U can choose the wrong magnetic order, or give one to a crystal that really has none."], "caution": "Some of these results are doubtful; see the notes after them.", "structure": {"cell": {"a": 2.82, "b": 9.385, "c": 14.564}, "sites": [["Li", "8f", 0, 0.104, 0.124], ["Li", "8f", 0, 0.3633, 0.041], ["Co", "4c", 0, 0.8547, 0.25], ["F", "4a", 0, 0, 0], ["F", "4c", 0, 0.1986, 0.25], ["F", "8f", 0, 0.2731, 0.5818], ["F", "8f", 0, 0.4546, 0.1642]], "relaxed_in": "r²SCAN+U (U = 2.3 eV on Co)", "before_relaxation": {"source": "a calculated one from the Alexandria database", "space_group": "Cmcm", "cell": {"a": 2.86, "b": 9.597, "c": 14.907}, "sites": [["Li", "8f", 0, 0.1053, 0.1243], ["Li", "8f", 0, 0.3634, 0.0414], ["Co", "4c", 0, 0.8571, 0.25], ["F", "4a", 0, 0, 0], ["F", "4c", 0, 0.204, 0.25], ["F", "8f", 0, 0.2728, 0.5815], ["F", "8f", 0, 0.4557, 0.1651]]}}, "values": {"formation_energy_eV_per_atom": -2.922, "energy_above_hull_meV_per_atom": 37, "band_gap_eV": 4.29, "gap_is_direct": false, "least_direct_gap_eV": 4.39, "density_g_per_cm3": 3.46, "volume_Å3_per_atom": 8.76, "magnetic_order": "ferromagnetic", "kind_of_order_is_decided_in_this_method": false, "net_moment_μB_per_formula_unit": 3.0, "dimensions_of_bonding": 3, "is_polar": false, "nearest_neighbours_Å": {"Li–F": 1.92, "Co–F": 2.03}, "neighbours": {"Li1 and Li2": "6 F at 1.92 to 2.07 Å [LiF₆ octahedron, angles 86 to 94°]", "Co": "8 F (2 at 2.03, 4 at 2.10 and 2 at 2.73 Å) [1 more F at 3.23 Å]", "F1": "6 Li (4 at 2.00 and 2 at 2.05 Å)", "F2": "2 Co at 2.03 Å and 2 Li at 2.04 Å", "F3": "5 Li (2 at 1.92, 1 at 1.98 and 2 at 1.99 Å) and 1 Co at 2.73 Å", "F4": "3 Li (1 at 1.99 and 2 at 2.07 Å) and 2 Co at 2.10 Å"}, "shortest_distances_of_other_pairs_Å": {"Li–Li": 2.72, "Co–Co": 2.82, "Li–Co": 2.97}, "lowest_mixture_of_other_formulas": [{"formula": "LiF", "space_group": "Fm-3m", "share_of_atoms": 0.727, "formation_energy_eV_per_atom": -3.182, "structure_is_from": "the Materials Project"}, {"formula": "CoF2", "space_group": "P4_2/mnm", "share_of_atoms": 0.273, "formation_energy_eV_per_atom": -2.363, "structure_is_from": "the Materials Project"}], "energy_above_that_mixture_meV_per_atom": 37}, "notes_on_the_results": {"notes": ["Through its 6 F, Li1 shares edges with 7 Li and 3 Co, and corners with 4 Li (Li–F–Li 128 to 180°) and 2 Co. Through its 6 F, Li2 shares edges with 10 Li and 2 Co, and corners with 4 Li (Li–F–Li 177 to 180°) and 1 Co. Through its 8 F, Co shares faces with 2 Co, edges with 10 Li, and corners with 6 Li.", "The relaxed crystal is itself among the listed phases, one from Alexandria.", "The magnetic order is undecided, since the lowest states are too close to rank with confidence.", "Occupations of the d shells' natural orbitals, out of 1 for each spin, with U = 2.3 eV on Co: Co, majority 1.00 × 5 and minority 1.00 × 2, 0.09, 0.07, 0.04.", "The electrons with a U may settle in several states, and this is the lowest that a search found in this cell.", "The band gap is indirect, from the zone-boundary point k = (0.5, 0.5, 0) to Γ. Both edges of the gap belong to the minority spin. The least direct gap within one spin lies at the zone-boundary point k = (0.5, 0.5, 0). Here k is in the reciprocal axes of the conventional cell."]}, "run_times": {"relaxation_and_ground_state": ["The learned potential PET-OMat, first guess at the structure, which DFT may not use (22 atoms): 8 s on 4 vCPUs (Intel Xeon).", "r²SCAN+U single point, 11 runs (spin-polarised): from 16 s (22 atoms, 48 k-points, light settings) to 41 s (22 atoms, 80 k-points, light settings) on 4 vCPUs (Intel Xeon), summing to 4.7 min.", "r²SCAN+U single point, 6 runs (spin-polarised): from 7 s (44 atoms, 40 k-points, light settings) to 43 s (88 atoms, 24 k-points, light settings) on 16 vCPUs, summing to 2.3 min.", "r²SCAN+U search for the lowest filling of the orbitals, 2 runs (22 atoms, 15 k-points, spin-polarised, light settings): 13 s to 2.0 min each on 4 vCPUs (Intel Xeon).", "r²SCAN+U relaxation (22 atoms, 48 k-points, spin-polarised, 6 steps): 14 s on 16 vCPUs (Intel Xeon).", "r²SCAN+U single point (22 atoms, 40 k-points, light settings): 16 s on 4 vCPUs (Intel Xeon).", "r²SCAN+U single point with band energies, 2 runs (22 atoms, 216 k-points, spin-polarised): 11 s (bands at 87 k-points) and 35 s (bands at 32 k-points) on 16 vCPUs.", "Together these used 82 vCPU-minutes."]}}